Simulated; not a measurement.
{"formula": "LaPd5Sn", "space_group": "P4/mmm", "property": "Mössbauer parameters", "of": {"nucleus": "119Sn"}, "method": {"name": "r²SCAN", "program": "dft", "known_error": "In our tests its isomer shifts missed 27 measured ones by 0.12 mm/s on average, and its splittings were typically a quarter off, and too large for tin(II)."}, "notes": ["The parameters are for atoms at rest. Velocities are for the γ ray of 23.87 keV. The splitting has the sign of eQVzz, for the excited level's tabulated quadrupole moment Q of −132 mb (Stone, IAEA, INDC(NDS)-0833, 2021).", "The isomer shift is against CaSnO₃ or SnO₂, from the density at the nucleus by a straight line that is fitted to the measured shifts of 27 sites. How well it ranks similar crystals hasn't been tested.", "Spin–orbit coupling is left out, which can move the gradients at and beside Sn. In our tests it moved some heavy elements' by next to nothing, and Bi's in Bi₂Se₃ by over half."], "caution": "The crystal's structure or ground state is in some doubt; see the notes after the results.", "structure": {"cell": {"a": 4.197, "c": 7.486}, "sites": [["La", "1a", 0, 0, 0], ["Pd", "1c", 0.5, 0.5, 0], ["Pd", "4i", 0, 0.5, 0.2823], ["Sn", "1d", 0.5, 0.5, 0.5]], "relaxed_in": "r²SCAN", "starting_structure": "a calculated one from the Alexandria database"}, "values": {"sites": {"Sn": {"isomer_shift_mm_per_s": 1.62, "quadrupole_splitting_mm_per_s": 0.22, "Vzz_1e21_V_per_m2": -2.65, "asymmetry": 0, "Vzz_axis": "along c"}}}, "ground_state": {"method": "r²SCAN", "program": "dft", "energy_above_hull_meV_per_atom": 64, "magnetic_order": "none"}, "notes_on_the_results": {"notes": ["By Löwdin's projections, Sn's valence shell holds 1.35 s and 2.73 p electrons, of which the p orbital along the axis of Vzz holds 0.95 electrons, and the two across it 0.89 each on average. These counts move charge from anions to cations, so they compare only between sites with like neighbours, and to about 0.03 electron. In our tests an imbalance of under 0.2 electron followed the gradient poorly. In a few test crystals an s electron was worth about +3.6 mm/s of shift, and a p electron −0.4.", "The remaining notes are on the crystal's structure and ground state.", "Another structure of this formula, one built by analogy with a form of LaNi₅Sn, in space group P6_3/mmc, lies 11 meV per atom below the crystal."]}, "run_times": {"this_property": ["r²SCAN single point with electric field gradients (7 atoms, 3,072 k-points): 13 s on 16 vCPUs (AMD EPYC).", "r²SCAN single point with electric field gradients (7 atoms, 1,440 k-points): 68 s on 4 vCPUs (Intel Xeon).", "r²SCAN single point (7 atoms, 648 k-points): 43 s on 4 vCPUs (Intel Xeon).", "Together these used 11 vCPU-minutes."]}}